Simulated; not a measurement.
{"formula": "Zn(NH3)CO3", "space_group": "Pna2_1", "property": "piezoelectric response", "method": {"name": "r²SCAN+rVV10, from the Berry phases and stresses of strained cells, the Born charges and the vibrations at Γ, at 0 K, with the response to a field in r²SCAN", "program": "dft", "known_error": "In our tests of r²SCAN on three crystals like wurtzite, d₃₃ was 2 to 20% from the measured one, and a soft crystal's coefficients, or those whose electrons' and atoms' parts largely cancel, can be much further off."}, "notes": ["The H nuclei's zero-point motion is left out, and can change the response greatly where a hydrogen bond is short or a group of atoms turns easily.", "The coefficients are the independent ones of one domain, in Voigt's notation, with x along a and y in the plane of a and b. e is for a held strain, and d for a free crystal. Both change sign in the inverted crystal.", "The remaining notes are on the crystal's structure and ground state.", "The gap in r²SCAN+rVV10 is typically 20 to 30% too narrow, by our tests."], "values": {"largest_longitudinal_e_C_per_m2": 0.29, "largest_longitudinal_d_pC_per_N": 11.9, "largest_shear_d_pC_per_N": 15.4, "size_of_hydrostatic_d_pC_per_N": 10.2, "largest_longitudinal_g_mV_m_per_N": 271, "largest_thickness_coupling_k2_percent": 5.4, "largest_shear_thickness_coupling_k2_percent": 6.0, "largest_clamped_film_e31f_C_per_m2": 0.21, "largest_harvesting_figure_GPa": 1.1, "e_C_per_m2": {"e15": -0.18, "e24": 0.06, "e31": -0.28, "e32": 0.03, "e33": -0.18}, "d_pC_per_N": {"d15": -14.4, "d24": 3.5, "d31": -6.8, "d32": 7.8, "d33": -11.3}, "elastic_constants_GPa": {"C11": 38.6, "C12": 18.5, "C13": 14.3, "C22": 61.0, "C23": 28.9, "C33": 27.1, "C44": 17.2, "C55": 12.3, "C66": 6.0}}, "structure": {"cell": {"a": 9.197, "b": 7.544, "c": 5.256}, "sites": [["Zn", "4a", 0.1426, 0.1825, 0], ["C", "4a", 0.122, 0.8616, 0.2578], ["O", "4a", 0.0148, 0.1065, 0.7241], ["O", "4a", 0.1606, 0.7188, 0.3731], ["O", "4a", 0.218, 0.9687, 0.1745], ["N", "4a", 0.0607, 0.3455, 0.2605], ["H", "4a", 0.0446, 0.6304, 0.7112], ["H", "4a", 0.0612, 0.2818, 0.4321], ["H", "4a", 0.11, 0.4654, 0.2861]], "relaxed_in": "r²SCAN+rVV10", "starting_structure": "a calculated one from the Materials Project"}, "ground_state": {"method": "r²SCAN+rVV10", "program": "dft", "energy_above_hull_meV_per_atom": 3, "magnetic_order": "none"}, "notes_on_the_results": {"notes": ["The longitudinal e is largest in size along (x, y, z) = (0.73, 0.00, 0.68), at −0.29 C/m². Of that, +0.18 comes from the electrons with the atoms held, and −0.47 from the atoms' shifts, to which the vibration at 317 cm⁻¹ (56% O, 30% Zn and 11% C, by kinetic energy) gives −0.25.", "A plate's most nearly longitudinal thickness vibration has a coupling k² of up to 5.4%, with the plate's normal along (x, y, z) = (0.67, 0.00, 0.74). Along it, the static permittivity with the cell held is 4.5, and the stiffness against stretching is 35 GPa. A shear thickness vibration's k² is up to 6.0%, with the normal along a. Its motion is along (x, y, z) = (0.00, 0.00, 1.00), with an e of 0.18 C/m² in size and a stiffness at zero field of 12.3 GPa. The static permittivity along that normal is 4.5.", "In a film that its substrate holds in the plane, the transverse coefficient e₃₁,f, which is the charge on its faces for a stretch in the plane, is up to 0.21 C/m² in size, with the film's normal along c. With that normal, e₃₁,f is +0.21 C/m² for a stretch along (x, y, z) = (0.00, 1.00, 0.00), against −0.18 for one across that. Of the +0.21, −0.14 comes from the electrons with the atoms held, and +0.35 from the atoms' shifts, to which the vibration at 291 cm⁻¹ (45% O, 25% Zn and 20% H, by kinetic energy) gives +0.34. The harvesting figure e₃₁,f²/ε is up to 1.1 GPa, with the normal along c, where the film's relative permittivity is 4.7.", "In size, the largest longitudinal d is 11.9 pC/N, along (x, y, z) = (0.53, 0.00, 0.85). The largest voltage coefficient g of a plate with electrodes on its faces, which is d over the free crystal's permittivity, both along its normal, is 271 mV m/N, along (x, y, z) = (0.57, 0.00, 0.82). The largest shear coefficient of any cut is 15.4 pC/N in size, with the field along (x, y, z) = (0.00, 0.56, 0.83), and the shear in a plane that contains the field. The hydrostatic coefficient, which is the polarisation that an equal pressure on all sides gives, is 10.2 pC/N in size. For a field along the polar axis, in whichever sense gives the larger result, the least of the three principal strain coefficients is −7.8 pC/N."]}, "run_times": {"this_property": ["r²SCAN+rVV10 finite-difference Γ-point phonons with their ground state (36 atoms, 45 k-points): 7.3 min on 16 vCPUs (Intel Xeon).", "r²SCAN DFPT permittivity and Born charges with their ground state (36 atoms, 45 k-points, further k-points of its own for the field's response): 20 s on 16 vCPUs (AMD EPYC).", "r²SCAN+rVV10 single point with Berry-phase polarisation, 7 runs (36 atoms, 60 k-points): 13 to 21 s each on 16 vCPUs (Intel Xeon), summing to 2.0 min.", "Together these used 2.6 vCPU-hours."]}}